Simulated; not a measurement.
{"formula": "BaTaVO6", "space_group": "P3", "property": "second-order optical susceptibility", "method": {"name": "r²SCAN perturbation theory to third order, for the electrons at low frequency with the ions held", "program": "The DFT code, with our own scripts for the figures over directions", "known_error": "In our tests on 17 crystals with gaps over 1.5 eV in r²SCAN, a main entry was typically 15% from the one measured with infrared light and at worst 3 times it, in NaNO₂, and small entries were far rougher."}, "notes": ["The response has local fields but no excitons, and keeps r²SCAN's own gap, which is about 2.9 eV on its k-mesh, though a mesh can miss the band edges.", "d is half of χ⁽²⁾, in Voigt's notation with x along a and z along c. Symmetry, and Kleinman's at low frequency, gives the entries that aren't listed, and all change sign in the inverted crystal.", "A powder's d is Kurtz and Perry's root mean square over orientations, which ignores phase matching. The largest d is a size, without its sign.", "The values leave out spin–orbit coupling.", "The remaining notes are on the crystal's structure and ground state.", "In our tests on thirteen oxides of pentavalent V, the gap in r²SCAN was from 13% narrower than the measured one to 30% wider, and more often wider."], "structure": {"cell": {"a": 5.196, "c": 5.696}, "sites": [["Ba", "1a", 0, 0, 0], ["Ta", "1b", "1/3", "2/3", 0.4582], ["V", "1c", "2/3", "1/3", 0.5405], ["O", "3d", 0.398, 0.0158, 0.3049], ["O", "3d", 0.4083, 0.3977, 0.6917]], "relaxed_in": "r²SCAN", "starting_structure": "a calculated one from the Alexandria database"}, "values": {"powder_d_pm_per_V": 6.64, "largest_d_with_pump_and_harmonic_polarised_alike_pm_per_V": 9.98, "light_polarised_for_that_d": "at θ = 74° from z and φ = −45° from x", "d_pm_per_V": {"d11": 6.16, "d22": -5.97, "d33": 3.19, "d31": -3.17}, "refractive_indices_for_light_polarised": {"across c": 2.166, "along c": 1.807}, "miller_ratio_pm_per_V": 0.2}, "ground_state": {"method": "r²SCAN", "program": "dft", "energy_above_hull_meV_per_atom": 78, "magnetic_order": "none"}, "notes_on_the_results": {"notes": ["Miller's ratio is the powder's d over the cube of the mean linear susceptibility. The run bounds its own numerical error at 0.01 pm/V in an entry of d."]}, "run_times": {"this_property": ["r²SCAN DFPT Raman tensors and χ⁽²⁾ with their ground state (9 atoms, 100 k-points, further k-points of its own for the field's response): 83 s on 16 vCPUs (Intel Xeon)."]}}